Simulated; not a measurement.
{"formula": "Hf2Ni2InSb", "space_group": "I-42d", "property": "elastic stiffness", "method": {"name": "r²SCAN, from the stresses under strains of about 1% with the atoms relaxed, at 0 K", "program": "dft", "known_error": "In our tests of r²SCAN on semiconductors and insulators without moments, the bulk modulus was typically 6% from the measured one (167 crystals), and the shear modulus 4%, mostly too high (57). The strained cells have tetrahedra with Blöchl's correction."}, "notes": ["The constants are the independent ones, in Voigt's notation, with x along a and y in the plane of a and b.", "The first three moduli are a polycrystal's, as Hill's means of Reuss's and Voigt's bounds, and they give the sound speeds and the Debye temperature. The hydrostatic bulk modulus is a single crystal's, in the limit of zero pressure. The minimum conductivity is Cahill's estimate of what vibrations alone would carry in the same solid fully disordered, at high temperature, and isn't the crystal's.", "An elastically stable crystal can still have unstable vibrations.", "The values leave out spin–orbit coupling.", "The remaining notes are on the crystal's structure and ground state.", "In an intermetallic compound, boride, carbide or silicide of a transition metal, the gap in r²SCAN can be too wide as well as too narrow."], "values": {"bulk_modulus_GPa": 136, "shear_modulus_GPa": 82.6, "young_modulus_GPa": 206, "poisson_ratio": 0.25, "elastically_stable": true, "elastic_constants_GPa": {"C11": 259, "C12": 74.5, "C13": 75.2, "C33": 255, "C44": 77.3, "C66": 77.5}, "density_g_per_cm3": 10.5, "hydrostatic_bulk_modulus_GPa": 136, "bulk_modulus_bounds_GPa": [136, 136], "shear_modulus_bounds_GPa": [82.3, 82.9], "universal_anisotropy_index": 0.04, "bulk_over_shear_modulus": 1.64, "young_moduli_along_x_y_z_GPa": [225, 225, 221], "linear_compressibilities_along_x_y_z_per_TPa": [2.44, 2.44, 2.49], "longitudinal_sound_speed_km_per_s": 4.83, "transverse_sound_speed_km_per_s": 2.8, "mean_sound_speed_km_per_s": 3.11, "debye_temperature_K": 349, "minimum_lattice_thermal_conductivity_W_per_m_K": 0.82}, "structure": {"cell": {"a": 6.07, "c": 12.166}, "sites": [["Hf", "8c", 0, 0, 0.2454], ["Ni", "8d", 0.2603, 0.25, 0.125], ["In", "4a", 0, 0, 0], ["Sb", "4b", 0, 0, 0.5]], "relaxed_in": "r²SCAN", "starting_structure": "a calculated one from the Open Quantum Materials Database"}, "ground_state": {"method": "r²SCAN", "program": "dft", "energy_above_hull_meV_per_atom": 0, "magnetic_order": "none"}, "run_times": {"this_property": ["r²SCAN relaxation in a fixed cell for the elastic constants, 4 runs (12 atoms, 11×11×11 k-mesh, 3 steps): 54 s to 1.7 min each on 16 vCPUs (AMD EPYC), summing to 5.2 min."]}}